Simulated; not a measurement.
{"formula": "K4TcO4", "space_group": "C2/m", "property": "effective masses", "method": {"name": "r²SCAN without spin–orbit coupling or phonons, as the bare bands' conductivity masses, averaged over each edge's carriers at 300 K", "program": "The DFT code and BoltzTraP2 26.3.1"}, "notes": ["A carrier's mass is the harmonic mean over directions.", "The distance to the next band is the least at one k-point, among the states within 0.1 eV of the edge.", "The moments are held in their order, which a real crystal may have lost at 300 K. Another order, even of nearly the same energy, can halve or double a heavy mass.", "Values are capped at 50 mₑ. A heavier mass is only rough, and the interpolation's noise can make it far too light.", "The remaining notes are on the crystal's structure and ground state.", "r²SCAN can choose the wrong magnetic order, or give one to a crystal that really has none."], "caution": "Some of these results are doubtful; see the notes after them.", "structure": {"cell": {"a": 9.255, "b": 6.328, "c": 6.171, "beta": 106.8}, "sites": [["K", "4i", 0.1938, 0, 0.5796], ["K", "4i", 0.3781, 0, 0.1348], ["Tc", "2a", 0, 0, 0], ["O", "8j", 0.1064, 0.2133, 0.1955]], "relaxed_in": "r²SCAN", "starting_structure": "a calculated one from the Open Quantum Materials Database"}, "values": {"electron_mass_mₑ": 15, "electron_masses_by_direction_mₑ": {"along b": 6.1, "at 6° from a": 33, "at 6° from the normal to the ab plane": "over 50"}, "electron_density_of_states_mass_mₑ": 13, "effective_density_of_conduction_states_at_300_K_per_cm3": 1.2e+21, "distance_to_the_next_conduction_band_of_its_spin_eV": 0.32, "hole_mass_mₑ": "over 50", "hole_masses_by_direction_mₑ": {"along b": "over 50", "along a": "over 50", "normal to the ab plane": "over 50"}, "hole_density_of_states_mass_mₑ": 23, "effective_density_of_valence_states_at_300_K_per_cm3": 2.8e+21, "distance_to_the_next_valence_band_of_its_spin_eV": 1.16}, "ground_state": {"method": "r²SCAN", "program": "dft", "energy_above_hull_meV_per_atom": 31, "magnetic_order": "antiferromagnetic", "kind_of_order_is_decided_in_this_method": false}, "notes_on_the_results": {"notes": ["Electrons: 6.06 mₑ along b, 33.1 at 6° from a and 130 at 6° from the normal to the ab plane, with a harmonic mean of 14.8. Their density-of-states mass, with all bands and valleys, is 13.0 mₑ. At the edge's own wavevector, the next band of its spin lies 0.35 eV higher. Among the states within 0.1 eV of the edge, that vertical distance falls to about 0.32 eV.", "Holes: 65 mₑ along b, 490 along a and 3600 normal to the ab plane, with a harmonic mean of 170. Their density-of-states mass, with all bands and valleys, is 23.3 mₑ. At the edge's own wavevector, the next band of its spin lies 1.30 eV lower. Among the states within 0.1 eV of the edge, that vertical distance falls to about 1.16 eV.", "The gap of these bands, 0.52 eV, is well under HSE06's, 1.78, but HSE06 can overstate the gaps of such compounds, so either may be the nearer.", "The real crystal may be a metal, without these band edges.", "The magnetic cell is twice as large as the crystal's primitive cell. That folds the bands, so the next band can be the same one, brought from another wavevector.", "The remaining notes are on the crystal's structure and ground state.", "The magnetic order is undecided, since the lowest states are too close to rank with confidence.", "The gap depends on the order: in r²SCAN and on the same k-points, another state, with a net moment of 1.0 μB per formula unit, has a gap that is 0.13 eV narrower.", "Without a U, the gap in r²SCAN of a compound with moments on an open d shell can be several times too narrow."], "on_the_method": {"known_error": "We have no test on magnets or on bands as narrow as its electrons' and holes', whose masses depend strongly on the functional, and whose real carriers often hop as small polarons."}}, "run_times": {"this_property": ["r²SCAN single point with band energies, 5 runs (18 atoms, 128 k-points, spin-polarised): from 22 s (bands at 50 k-points) to 66 s (bands at 320 k-points) on 16 vCPUs (Intel Xeon), summing to 3.5 min.", "BoltzTraP2, band interpolation and Boltzmann transport (18 atoms, 8 bands, 187 irreducible k-points): 3 s on 4 vCPUs (Intel Xeon).", "Together these used 57 vCPU-minutes."]}}